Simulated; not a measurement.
{"formula": "C7H5CuN5O3", "space_group": "P-1", "property": "magnetic ground state among collinear orders", "method": {"name": "r²SCAN+rVV10", "program": "dft", "known_error": "On insulators without a U in our tests, it told rightly whether a magnet has a net moment or is an antiferromagnet in 124 of 135, missed measured ordered moments by 0.4 μB on average, and gave an order to 9 of 22 that really have none. Its competing phases and elements may have used any of our builds. Put on one zero, their energies agreed within 0.13 meV per atom in nine of ten, but about one magnetic run in fifty ended in another state."}, "notes": ["The moments are spins alone, and a site's is that within a sphere whose radius is about 0.4 of its atom's shortest bond.", "A label such as O1 counts that element's sites, in the structure's order.", "r²SCAN binds monovalent Cu in oxides too weakly against divalent Cu and the metal, by about 0.1 eV for each Cu atom in our test against measurement. So it makes Cu₂O unstable against CuO and Cu, though the real one is stable.", "Without a U, the gap in r²SCAN+rVV10 of a compound with moments on an open d shell can be several times too narrow."], "caution": "Some of these results are doubtful; see the notes after them.", "structure": {"cell": {"a": 6.432, "b": 7.985, "c": 9.587, "alpha": 88.99, "beta": 73.14, "gamma": 67.84}, "sites": [["Cu", "2i", 0.2417, 0.208, 0.2061], ["C", "2i", 0.1038, 0.9238, 0.6653], ["C", "2i", 0.1282, 0.9196, 0.319], ["C", "2i", 0.1415, 0.5791, 0.0844], ["C", "2i", 0.2887, 0.7772, 0.9631], ["C", "2i", 0.3423, 0.6342, 0.3585], ["C", "2i", 0.4498, 0.344, 0.7127], ["C", "2i", 0.4683, 0.1785, 0.7665], ["O", "2i", 0.0843, 0.78, 0.7172], ["O", "2i", 0.2588, 0.2809, 0.4237], ["O", "2i", 0.2883, 0.9443, 0.6037], ["N", "2i", 0.1173, 0.736, 0.0391], ["N", "2i", 0.1309, 0.7662, 0.3737], ["N", "2i", 0.1385, 0.4445, 0.1326], ["N", "2i", 0.3195, 0.9525, 0.25], ["N", "2i", 0.43, 0.8317, 0.8984], ["H", "2i", 0.1437, 0.2542, 0.5034], ["H", "2i", 0.2804, 0.4524, 0.7244], ["H", "2i", 0.3407, 0.5088, 0.4035], ["H", "2i", 0.3174, 0.1468, 0.8226], ["H", "2i", 0.4162, 0.1985, 0.4252]], "relaxed_in": "r²SCAN+rVV10", "starting_structure": "a measured one from the Crystallography Open Database"}, "values": {"magnetic_order": "antiferromagnetic", "kind_of_order_is_decided_in_this_method": false, "net_moment_μB_per_formula_unit": 0.0, "site_moments_μB": {"Cu": [0.68, -0.68], "O1": [0.07, -0.07], "N4": [0.06, -0.06]}, "list_of_orders": [{"order": "spins opposed in none of the Cu–Cu pairs at 4.71 Å, none at 6.43 Å, all at 6.52 Å and none at 6.56 Å", "energy_meV_per_magnetic_atom": -0.4}, {"order": "spins opposed in none of the Cu–Cu pairs at 4.71 Å, all at 6.43 Å, none at 6.52 Å and all at 6.56 Å", "energy_meV_per_magnetic_atom": -0.4}, {"order": "spins opposed in none of the Cu–Cu pairs at 4.71 Å, none at 6.43 Å, all at 6.52 Å and all at 6.56 Å", "energy_meV_per_magnetic_atom": -0.4}, {"order": "spins opposed in none of the Cu–Cu pairs at 4.71 Å, all at 6.43 Å, none at 6.52 Å and none at 6.56 Å", "energy_meV_per_magnetic_atom": -0.4}, {"order": "the ground state's order (spins opposed in all of the Cu–Cu pairs at 4.71 Å, none at 6.43 Å, all at 6.52 Å and all at 6.56 Å)", "energy_meV_per_magnetic_atom": -0.3}, {"order": "parallel spins", "energy_meV_per_magnetic_atom": 0}]}, "ground_state": {"method": "r²SCAN+rVV10", "program": "dft", "energy_above_hull_meV_per_atom": 256}, "notes_on_the_results": {"notes": ["By their coarse meshes of k-points, the list's energies can be several meV off.", "The lowest orders that were compared lie within 1 meV per magnetic atom of each other, so in this method the crystal would order only below about 10 K, if at all, unless other pairs of spins couple more strongly.", "Its volume ends 7% smaller than in the measured structure from which it began. The calculation leaves out thermal and zero-point expansion.", "The magnetic order is undecided, since the lowest states are too close to rank with confidence. One of them has a net moment of 1.0 μB per formula unit, and the values are for another. Spins are opposed in all of the Cu–Cu pairs at 4.71 Å and in none at 6.43 Å. The spins form alternating (001) layers, 3.8 to 5.4 Å apart.", "This is the lowest state found from 22 collinear starts. The list's distances and energies, per Cu, are from rougher runs with fewer k-points, on the structure relaxed from parallel spins. With the full k-points, and relaxed only where that promised a gain, this state lies 0.3 meV per Cu below parallel spins. Relaxing this order promised next to no gain, so its structure is the one to which the parallel start relaxed. The gap depends on the order: in r²SCAN+rVV10 and on the same k-points, another state, with a net moment of 1.0 μB per formula unit, has a gap that is 0.12 eV narrower. The list leaves out further states, from −0.3 up."]}}